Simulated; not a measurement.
{"formula": "Fe3O3(PO4)", "space_group": "R3m", "property": "quasiparticle band gap", "method": {"name": "G₀W₀ from r²SCAN, without phonons or spin–orbit coupling, but for the values that name the coupling", "program": "VASP 6.6.1", "known_error": "In our tests on 16 magnetic insulators of 3d metals, G₀W₀ from r²SCAN missed the measured gap, mostly an optical one, by 0.35 eV on average and by 1.1 at worst, and was usually too narrow."}, "notes": ["The d orbitals of Fe are filled as in the ground state, but neither r²SCAN nor G₀W₀ has a U.", "Whether the gap is direct is judged in the zone of the magnetic cell, which is twice as large as the crystal's primitive cell and folds its bands.", "Excitations within a partly filled d shell can absorb light far below this gap.", "VASP gives the quasiparticle levels, in the ground state's magnetic order, and our own scripts extrapolate them in k-points and basis and interpolate them between k-points.", "The remaining notes are on the crystal's structure and ground state.", "r²SCAN+U can choose the wrong magnetic order, or give one to a crystal that really has none."], "caution": "Some of these results are doubtful; see the notes after them.", "values": {"band_gap_eV": 3.41, "gap_type": "direct, or nearly so", "least_direct_gap_eV": 3.41, "numerical_error_eV": 0.23, "band_gap_with_spin_orbit_eV": 3.4, "band_gap_in_r²SCAN_eV": 1.85, "quasiparticle_weight_at_valence_top": 0.72, "quasiparticle_weight_at_conduction_bottom": 0.63}, "structure": {"cell": {"a": 8.03, "c": 6.871}, "sites": [["Fe", "9b", 0.1298, 0.8702, 0], ["P", "3a", 0, 0, 0.5922], ["O", "3a", 0, 0, 0.8223], ["O", "9b", 0.2066, 0.7934, 0.7745], ["O", "9b", 0.2283, 0.7717, 0.1966]], "relaxed_in": "r²SCAN+U (U = 2.5 eV on Fe)", "starting_structure": "a measured one from the Crystallography Open Database"}, "ground_state": {"method": "r²SCAN+U", "program": "our DFT code", "energy_above_hull_meV_per_atom": 6, "band_gap_eV": 2.76, "magnetic_order": "antiferromagnetic"}, "notes_on_the_results": {"notes": ["Other k-points, in another valley or along a flat band, lie so near an edge in energy that whether the gap is direct is too close to tell.", "By their charge within the atoms' spheres, the states at the top are 46% O p and 41% Fe d, and those at the bottom 84% Fe d. In these runs r²SCAN's own gap is 1.85 eV, and these two states lie 1.96 eV apart in it. The electrons' permittivity ε∞, in the RPA on r²SCAN's orbitals, is 4.9 on the finest mesh. The quasiparticles' weights Z are 0.72 at the top and 0.63 at the bottom.", "Convergence: meshes of 4 and 8 k-points, with the screening and the empty bands cut off at 100 eV, put the two edge states 3.76 eV apart. Extrapolating the mesh changes that by 0.00 eV, and extrapolating the basis by −0.34 eV. These steps are numerical, and only their sum is G₀W₀'s gap. The basis's effect was found on a coarse mesh, in the chemical cell with parallel spins, with cutoffs of up to 400 eV, and carried to these states by a fit on their orbitals. The gap's numerical error is about ±0.23 eV, mostly from the basis.", "With spin–orbit coupling and the spins along c, the gap is 3.40 eV. The shifts are those of like states in PBEsol+U, at the edges' k-points and others near them in energy. They are found in a fixed potential, so any reordering of the d orbitals is left out. Self-consistent r²SCAN+U was tried first, but didn't finish, or didn't reach this state or find its like levels."]}, "run_times": {"this_property": ["VASP, G₀W₀@r²SCAN quasiparticle energies with ground states in r²SCAN+U and r²SCAN, 4 runs (spin-polarised): from 1.7 min (11 atoms, 4 k-points, 336 bands, 100 eV screening cutoff) to 18 min (22 atoms, 2×2×2 k-mesh, 672 bands, 100 eV screening cutoff) on 16 vCPUs (AMD EPYC), summing to 35 min.", "VASP, G₀W₀@r²SCAN quasiparticle energies with ground states in r²SCAN+U and r²SCAN (11 atoms, 4 k-points, 2,368 bands, 400 eV screening cutoff, spin-polarised): 31 min on 32 vCPUs (AMD EPYC).", "VASP, r²SCAN+U band energies with and without spin–orbit coupling, including ground states in r²SCAN+U and r²SCAN, with its SCF unconverged (22 atoms, 1 k-point, spin-polarised): 37 min on 16 vCPUs (AMD EPYC).", "VASP, PBEsol+U band energies with and without spin–orbit coupling, including ground states in r²SCAN+U, r²SCAN and PBEsol+U (22 atoms, 1 k-point, spin-polarised): 6.7 min on 16 vCPUs (AMD EPYC).", "Together these used 38 vCPU-hours."]}}